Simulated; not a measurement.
{"formula": "Ba3Au4Sb4", "space_group": "Immm", "property": "plasma frequency and Fermi velocity", "method": {"name": "r²SCAN+rVV10", "program": "The DFT code and BoltzTraP2 26.3.1", "known_error": "In our tests on 28 metals, its plasma frequencies missed the measured ones by 13% in the median and were mostly too high, most of all in the magnets Fe and FeSn, at 1.7 and 2.6 times the measured."}, "notes": ["BoltzTraP2 interpolated the bands from 850 irreducible k-points. The sums over the Fermi surface are at 300 K, without spin–orbit coupling. The plasma frequency is Drude's, unscreened. All electrons are taken to have one mean free path λ, which isn't calculated. Correlations that make electrons heavier are left out."], "values": {"plasma_frequency_eV": 3.15, "rms_fermi_velocity_1e5_m_per_s": 6.04, "resistivity_times_mean_free_path_1e-16_ohm_m2": 33.9, "lowest_plasma_frequency_eV": 2.13, "highest_plasma_frequency_eV": 3.61, "resistivity_times_mean_free_path_along_best_axis_1e-16_ohm_m2": 26.3, "resistivity_times_mean_free_path_along_worst_axis_1e-16_ohm_m2": 56.9}, "structure": {"cell": {"a": 4.758, "b": 4.777, "c": 28.05}, "sites": [["Ba", "2a", 0, 0, 0], ["Ba", "4j", 0.5, 0, 0.146], ["Au", "4i", 0, 0, 0.4515], ["Au", "4j", 0.5, 0, 0.3055], ["Sb", "4i", 0, 0, 0.2498], ["Sb", "4j", 0.5, 0, 0.4024]], "relaxed_in": "r²SCAN+rVV10", "starting_structure": "a calculated one from the Alexandria database"}, "ground_state": {"method": "r²SCAN+rVV10", "program": "dft", "energy_above_hull_meV_per_atom": 70, "magnetic_order": "none"}, "notes_on_the_results": {"notes": ["The plasma frequency is 3.61 eV along a, 3.49 along b and 2.13 along c, with a root mean square of 3.15. On their own k-mesh, these sums have 0.30 states per eV and atom at the Fermi level.", "The resistivity times λ is 26.3 × 10⁻¹⁶ Ω m² along a, 30.3 along b and 56.9 along c, with a harmonic mean of 33.9.", "The remaining notes are on the crystal's structure and ground state.", "Another structure of this formula, one from Alexandria in space group C2/m, lies 27 meV per atom below the crystal."]}, "run_times": {"this_property": ["r²SCAN+rVV10 single point with band energies, 7 runs (11 atoms, 128 k-points): from 12 s (bands at 57 k-points) to 63 s (bands at 320 k-points) on 16 vCPUs (Intel Xeon), summing to 4.2 min.", "BoltzTraP2, band interpolation and Boltzmann transport, 4 runs (11 atoms, 6 bands): from 3 s (57 irreducible k-points) to 8 s (850 irreducible k-points) on 4 vCPUs (AMD EPYC), summing to 18 s.", "Together these used 68 vCPU-minutes."]}}